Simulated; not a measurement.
{"formula": "Pd7Ga2Sn", "space_group": "I4/mmm", "property": "Mössbauer parameters", "of": {"nucleus": "119Sn"}, "method": {"name": "r²SCAN", "program": "dft", "known_error": "In our tests its isomer shifts missed 27 measured ones by 0.12 mm/s on average, and its splittings were typically a quarter off, and too large for tin(II)."}, "notes": ["The parameters are for atoms at rest. Velocities are for the γ ray of 23.87 keV. The splitting has the sign of eQVzz, for the excited level's tabulated quadrupole moment Q of −132 mb (Stone, IAEA, INDC(NDS)-0833, 2021).", "The isomer shift is against CaSnO₃ or SnO₂, from the density at the nucleus by a straight line that is fitted to the measured shifts of 27 sites. How well it ranks similar crystals hasn't been tested.", "Spin–orbit coupling is left out, which can move the gradients at and beside Sn. In our tests it moved some heavy elements' by next to nothing, and Bi's in Bi₂Se₃ by over half."], "values": {"sites": {"Sn": {"isomer_shift_mm_per_s": 1.58, "quadrupole_splitting_mm_per_s": 0.27, "Vzz_1e21_V_per_m2": -3.23, "asymmetry": 0, "Vzz_axis": "along c"}}}, "structure": {"cell": {"a": 4.065, "c": 19.564}, "sites": [["Pd", "2a", 0, 0, 0], ["Pd", "4d", 0, 0.5, 0.25], ["Pd", "8g", 0, 0.5, 0.0994], ["Ga", "4e", 0, 0, 0.1747], ["Sn", "2b", 0, 0, 0.5]], "relaxed_in": "r²SCAN", "starting_structure": "a calculated one from the Alexandria database"}, "ground_state": {"method": "r²SCAN", "program": "dft", "energy_above_hull_meV_per_atom": 58, "magnetic_order": "none"}, "notes_on_the_results": {"notes": ["By Löwdin's projections, Sn's valence shell holds 1.39 s and 2.51 p electrons, of which the p orbital along the axis of Vzz holds 0.87 electrons, and the two across it 0.82 each on average. These counts move charge from anions to cations, so they compare only between sites with like neighbours, and to about 0.03 electron. In our tests an imbalance of under 0.2 electron followed the gradient poorly. In a few test crystals an s electron was worth about +3.6 mm/s of shift, and a p electron −0.4."]}, "run_times": {"this_property": ["r²SCAN single point with electric field gradients (10 atoms, 2,352 k-points): 11 s on 16 vCPUs (AMD EPYC).", "r²SCAN single point with electric field gradients (10 atoms, 1,152 k-points): 68 s on 4 vCPUs (Intel Xeon).", "r²SCAN single point (10 atoms, 576 k-points): 16 s on 4 vCPUs (AMD EPYC).", "Together these used 8.5 vCPU-minutes."]}}